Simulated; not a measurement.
{"series": "Ions by the loss of OH from the hydroxyl compounds ROH, in the gas", "what_changes": "the group R", "about": "These values are gathered from the members' own records, and the series may have further members that aren't given here. A pair of members is compared in the methods that have both. The methods disagree on it if two put it in opposite orders, each by more than any stated margin, and it's otherwise too close to tell if one is within that margin. Signs are counted likewise. A percentage is null where the mean size is within the margin. Agreement between methods doesn't show that they're right.", "quantities": [{"quantity": "the threshold at 0 K of dissociative attachment, with the electron on what is lost, in eV", "methods_and_checks": ["A threshold is the least energy that an electron has to bring for the parts at rest, with no barrier or resonance calculated, and a negative one means that the step gives out energy. Single points in PySCF, in a triple-zeta basis with diffuse functions (quadruple zeta for CCSD(T)), on ωB97X-D3(BJ) structures, with a shared spin–orbit shift and, unless the value is vertical, zero-point energy. A member may never have been made. Each ion has the lowest form that any start reached. Other isomers weren't searched for, and may lie lower. Thresholds of attachment aren't checked against measurements."], "members": [{"member": "e⁻ + MeOH → CH3 + OH⁻", "ωB97M-V": 2.19, "PBE0-D3(BJ)": 2.23, "r²SCAN-D4": 2.0, "B2GP-PLYP-D3(BJ)": 2.05, "CCSD(T)": 2.08}, {"member": "e⁻ + EtOH → C2H5 + OH⁻", "ωB97M-V": 2.26, "PBE0-D3(BJ)": 2.26, "r²SCAN-D4": 2.06, "B2GP-PLYP-D3(BJ)": 2.13, "CCSD(T)": 2.18}, {"member": "e⁻ + nPrOH → nPr + OH⁻", "ωB97M-V": 2.27, "PBE0-D3(BJ)": 2.27, "r²SCAN-D4": 2.07, "B2GP-PLYP-D3(BJ)": 2.15, "CCSD(T)": 2.19}, {"member": "e⁻ + iPrOH → iPr + OH⁻", "ωB97M-V": 2.3, "PBE0-D3(BJ)": 2.27, "r²SCAN-D4": 2.09, "B2GP-PLYP-D3(BJ)": 2.18, "CCSD(T)": 2.24}, {"member": "e⁻ + nBuOH → nBu + OH⁻", "ωB97M-V": 2.27, "PBE0-D3(BJ)": 2.27, "r²SCAN-D4": 2.07, "B2GP-PLYP-D3(BJ)": 2.14, "CCSD(T)": 2.19}, {"member": "e⁻ + tBuOH → tBu + OH⁻", "ωB97M-V": 2.33, "PBE0-D3(BJ)": 2.25, "r²SCAN-D4": 2.1, "B2GP-PLYP-D3(BJ)": 2.2, "CCSD(T)": 2.3}, {"member": "e⁻ + HOCH2CH2OH → CH2CH2OH + OH⁻", "ωB97M-V": 2.34, "PBE0-D3(BJ)": 2.34, "r²SCAN-D4": 2.15, "B2GP-PLYP-D3(BJ)": 2.22, "CCSD(T)": 2.26}, {"member": "e⁻ + phenol → Ph + OH⁻", "ωB97M-V": 3.08, "PBE0-D3(BJ)": 3.1, "r²SCAN-D4": 2.92, "B2GP-PLYP-D3(BJ)": 2.97, "CCSD(T)": 2.95}], "agreement": {"margin": 0.05, "all methods": {"on_each_member's_sign": {"agree": 8, "disagree": 0}, "on_each_pair's_order": {"agree": 11, "disagree": 0, "too_close_to_tell": 17}}, "PBE0-D3(BJ) against ωB97M-V": {"on_each_member's_sign": {"agree": 8, "disagree": 0}, "on_each_pair's_order": {"agree": 11, "disagree": 0, "too_close_to_tell": 17}, "mean_difference": -0.00625, "mean_absolute_difference_as_percent_of_the_mean_size": 0.9, "mean_absolute_difference_in_changes_between_members_as_percent_of_their_mean_size": 15.9}, "r²SCAN-D4 against ωB97M-V": {"on_each_member's_sign": {"agree": 8, "disagree": 0}, "on_each_pair's_order": {"agree": 16, "disagree": 0, "too_close_to_tell": 12}, "mean_difference": -0.198, "mean_absolute_difference_as_percent_of_the_mean_size": 8.3, "mean_absolute_difference_in_changes_between_members_as_percent_of_their_mean_size": 9.1}, "B2GP-PLYP-D3(BJ) against ωB97M-V": {"on_each_member's_sign": {"agree": 8, "disagree": 0}, "on_each_pair's_order": {"agree": 18, "disagree": 0, "too_close_to_tell": 10}, "mean_difference": -0.125, "mean_absolute_difference_as_percent_of_the_mean_size": 5.3, "mean_absolute_difference_in_changes_between_members_as_percent_of_their_mean_size": 4.4}, "CCSD(T) against ωB97M-V": {"on_each_member's_sign": {"agree": 8, "disagree": 0}, "on_each_pair's_order": {"agree": 19, "disagree": 0, "too_close_to_tell": 9}, "mean_difference": -0.0812, "mean_absolute_difference_as_percent_of_the_mean_size": 3.4, "mean_absolute_difference_in_changes_between_members_as_percent_of_their_mean_size": 13.9}}}, {"quantity": "the threshold at 0 K of dissociative ionisation, in eV", "methods_and_checks": ["A threshold is the least energy that an electron has to bring for the parts at rest, with no barrier or resonance calculated, and a negative one means that the step gives out energy. Single points in PySCF, in a triple-zeta basis with diffuse functions (quadruple zeta for CCSD(T)), on ωB97X-D3(BJ) structures, with a shared spin–orbit shift and, unless the value is vertical, zero-point energy. A member may never have been made. Each ion has the lowest form that any start reached. Other isomers weren't searched for, and may lie lower. The check that follows covers only the members that are marked as within it. On 16 measured thresholds of dissociative ionisation (of halomethanes, three hydrides and three carbonyls), ωB97M-V is off by a mean of 0.25 eV (2.1%), which passes the limit of 3% that was set beforehand, as do its trends."], "members": [{"member": "e⁻ + MeOH → CH3⁺ + OH + 2 e⁻", "note": "It's within the check.", "ωB97M-V": 13.63, "PBE0-D3(BJ)": 13.8, "r²SCAN-D4": 13.76, "B2GP-PLYP-D3(BJ)": 13.57, "CCSD(T)": 13.67}, {"member": "e⁻ + EtOH → C2H5⁺ + OH + 2 e⁻", "note": "It's within the check.", "ωB97M-V": 11.96, "PBE0-D3(BJ)": 12.0, "r²SCAN-D4": 11.96, "B2GP-PLYP-D3(BJ)": 11.96, "CCSD(T)": 12.05}, {"member": "e⁻ + nPrOH → nPr⁺ (rearranged) + OH + 2 e⁻", "note": "nPr⁺ has 1 stretched or broken C–H bond (1.97 Å) and 1 new C–H contact at a bonding distance (1.12 Å). So this value isn't comparable with an intact ion's.", "ωB97M-V": 11.06, "PBE0-D3(BJ)": 11.05, "r²SCAN-D4": 10.94, "B2GP-PLYP-D3(BJ)": 11.07, "CCSD(T)": 11.25}, {"member": "e⁻ + iPrOH → iPr⁺ + OH + 2 e⁻", "note": "It's within the check.", "ωB97M-V": 11.24, "PBE0-D3(BJ)": 11.22, "r²SCAN-D4": 11.13, "B2GP-PLYP-D3(BJ)": 11.25, "CCSD(T)": 11.44}, {"member": "e⁻ + nBuOH → nBu⁺ (rearranged) + OH + 2 e⁻", "note": "nBu⁺ has 1 stretched or broken C–H bond (2.02 Å) and 1 new C–H contact at a bonding distance (1.11 Å). So this value isn't comparable with an intact ion's.", "ωB97M-V": 10.92, "PBE0-D3(BJ)": 10.88, "r²SCAN-D4": 10.78, "B2GP-PLYP-D3(BJ)": 10.93, "CCSD(T)": 11.1}, {"member": "e⁻ + tBuOH → tBu⁺ + OH + 2 e⁻", "note": "It's within the check.", "ωB97M-V": 10.65, "PBE0-D3(BJ)": 10.57, "r²SCAN-D4": 10.5, "B2GP-PLYP-D3(BJ)": 10.65, "CCSD(T)": 10.88}, {"member": "e⁻ + HOCH2CH2OH → CH2CH2OH⁺ (rearranged) + OH + 2 e⁻", "note": "CH2CH2OH⁺ has 1 stretched or broken C–H bond (2.07 Å) and 1 new C–H contact at a bonding distance (1.10 Å). So this value isn't comparable with an intact ion's.", "ωB97M-V": 10.33, "PBE0-D3(BJ)": 10.33, "r²SCAN-D4": 10.23, "B2GP-PLYP-D3(BJ)": 10.32, "CCSD(T)": 10.46}, {"member": "e⁻ + phenol → Ph⁺ + OH + 2 e⁻", "note": "It's within the check.", "ωB97M-V": 12.86, "PBE0-D3(BJ)": 12.93, "r²SCAN-D4": 12.77, "B2GP-PLYP-D3(BJ)": 12.87, "CCSD(T)": 12.96}], "agreement": {"margin": 0.05, "all methods": {"on_each_member's_sign": {"agree": 8, "disagree": 0}, "on_each_pair's_order": {"agree": 28, "disagree": 0}}, "PBE0-D3(BJ) against ωB97M-V": {"on_each_member's_sign": {"agree": 8, "disagree": 0}, "on_each_pair's_order": {"agree": 28, "disagree": 0}, "mean_difference": 0.0163, "mean_absolute_difference_as_percent_of_the_mean_size": 0.5, "mean_absolute_difference_in_changes_between_members_as_percent_of_their_mean_size": 6.6}, "r²SCAN-D4 against ωB97M-V": {"on_each_member's_sign": {"agree": 8, "disagree": 0}, "on_each_pair's_order": {"agree": 28, "disagree": 0}, "mean_difference": -0.0725, "mean_absolute_difference_as_percent_of_the_mean_size": 0.9, "mean_absolute_difference_in_changes_between_members_as_percent_of_their_mean_size": 7.4}, "B2GP-PLYP-D3(BJ) against ωB97M-V": {"on_each_member's_sign": {"agree": 8, "disagree": 0}, "on_each_pair's_order": {"agree": 28, "disagree": 0}, "mean_difference": -0.00375, "mean_absolute_difference_as_percent_of_the_mean_size": 0.1, "mean_absolute_difference_in_changes_between_members_as_percent_of_their_mean_size": 1.7}, "CCSD(T) against ωB97M-V": {"on_each_member's_sign": {"agree": 8, "disagree": 0}, "on_each_pair's_order": {"agree": 28, "disagree": 0}, "mean_difference": 0.145, "mean_absolute_difference_as_percent_of_the_mean_size": 1.3, "mean_absolute_difference_in_changes_between_members_as_percent_of_their_mean_size": 5.9}}}, {"quantity": "the threshold at 0 K of dissociative attachment, with the electron on what remains, in eV", "methods_and_checks": ["A threshold is the least energy that an electron has to bring for the parts at rest, with no barrier or resonance calculated, and a negative one means that the step gives out energy. Single points in PySCF, in a triple-zeta basis with diffuse functions (quadruple zeta for CCSD(T)), on ωB97X-D3(BJ) structures, with a shared spin–orbit shift and, unless the value is vertical, zero-point energy. A member may never have been made. Each ion has the lowest form that any start reached. Other isomers weren't searched for, and may lie lower. Thresholds of attachment aren't checked against measurements."], "members": [{"member": "e⁻ + MeOH → CH3⁻ + OH", "ωB97M-V": 3.84, "PBE0-D3(BJ)": 3.88, "r²SCAN-D4": 3.74, "B2GP-PLYP-D3(BJ)": 3.84, "CCSD(T)": 3.81}, {"member": "e⁻ + EtOH → C2H5⁻ + OH", "ωB97M-V": 4.21, "PBE0-D3(BJ)": 4.23, "r²SCAN-D4": 4.11, "B2GP-PLYP-D3(BJ)": 4.21, "CCSD(T)": 4.18}, {"member": "e⁻ + nPrOH → nPr⁻ + OH", "ωB97M-V": 4.05, "PBE0-D3(BJ)": 4.03, "r²SCAN-D4": 3.9, "B2GP-PLYP-D3(BJ)": 4.02, "CCSD(T)": 3.99}, {"member": "e⁻ + iPrOH → iPr⁻ + OH", "ωB97M-V": 4.3, "PBE0-D3(BJ)": 4.25, "r²SCAN-D4": 4.13, "B2GP-PLYP-D3(BJ)": 4.27, "CCSD(T)": 4.25}, {"member": "e⁻ + nBuOH → nBu⁻ + OH", "ωB97M-V": 4.0, "PBE0-D3(BJ)": 4.01, "r²SCAN-D4": 3.87, "B2GP-PLYP-D3(BJ)": 3.99, "CCSD(T)": 3.96}, {"member": "e⁻ + tBuOH → tBu⁻ + OH", "ωB97M-V": 4.17, "PBE0-D3(BJ)": 4.07, "r²SCAN-D4": 3.95, "B2GP-PLYP-D3(BJ)": 4.08, "CCSD(T)": 4.09}, {"member": "e⁻ + HOCH2CH2OH → CH2CH2OH⁻ + OH", "ωB97M-V": 3.41, "PBE0-D3(BJ)": 3.42, "r²SCAN-D4": 3.31, "B2GP-PLYP-D3(BJ)": 3.39, "CCSD(T)": 3.39}, {"member": "e⁻ + phenol → Ph⁻ + OH", "ωB97M-V": 3.66, "PBE0-D3(BJ)": 3.76, "r²SCAN-D4": 3.68, "B2GP-PLYP-D3(BJ)": 3.65, "CCSD(T)": 3.61}], "agreement": {"margin": 0.05, "all methods": {"on_each_member's_sign": {"agree": 8, "disagree": 0}, "on_each_pair's_order": {"agree": 24, "disagree": 0, "too_close_to_tell": 4}}, "PBE0-D3(BJ) against ωB97M-V": {"on_each_member's_sign": {"agree": 8, "disagree": 0}, "on_each_pair's_order": {"agree": 24, "disagree": 0, "too_close_to_tell": 4}, "mean_difference": 0.00125, "mean_absolute_difference_as_percent_of_the_mean_size": 1.1, "mean_absolute_difference_in_changes_between_members_as_percent_of_their_mean_size": 19.7}, "r²SCAN-D4 against ωB97M-V": {"on_each_member's_sign": {"agree": 8, "disagree": 0}, "on_each_pair's_order": {"agree": 24, "disagree": 0, "too_close_to_tell": 4}, "mean_difference": -0.119, "mean_absolute_difference_as_percent_of_the_mean_size": 3.1, "mean_absolute_difference_in_changes_between_members_as_percent_of_their_mean_size": 22.1}, "B2GP-PLYP-D3(BJ) against ωB97M-V": {"on_each_member's_sign": {"agree": 8, "disagree": 0}, "on_each_pair's_order": {"agree": 26, "disagree": 0, "too_close_to_tell": 2}, "mean_difference": -0.0238, "mean_absolute_difference_as_percent_of_the_mean_size": 0.6, "mean_absolute_difference_in_changes_between_members_as_percent_of_their_mean_size": 8.5}, "CCSD(T) against ωB97M-V": {"on_each_member's_sign": {"agree": 8, "disagree": 0}, "on_each_pair's_order": {"agree": 26, "disagree": 0, "too_close_to_tell": 2}, "mean_difference": -0.045, "mean_absolute_difference_as_percent_of_the_mean_size": 1.1, "mean_absolute_difference_in_changes_between_members_as_percent_of_their_mean_size": 6.4}}}]}